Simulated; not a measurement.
{"series": "On fluorinated bixbyite Y₂O₃(111), with 3.1 F per nm², one Y atom takes one hfac after another", "what_changes": "their number", "about": "These values are gathered from the members' own records, and the series may have further members that aren't given here. A pair of members is compared in the methods that have both. The methods disagree on it if two put it in opposite orders, each by more than any stated margin, and it's otherwise too close to tell if one is within that margin. Signs are counted likewise. A percentage is null where the mean size is within the margin. Agreement between methods doesn't show that they're right.", "quantities": [{"quantity": "the energy to take up the last ligand from its acid, in eV", "methods_and_checks": ["A model of a step in thermal atomic layer etching. Materials and reagents are varied systematically, so this pair needn't be a known or workable etch. Each value is the energy of its equation's right side less the left, so a large positive one is a very unfavourable step. What isn't in square brackets is a gas. Each gas is the one written molecule, though some would condense or form dimers, as those of Al and Ga do strongly. Plane-wave PAW DFT, with no zero-point terms. Learned potentials proposed the structures, r²SCAN+rVV10 converged them, and any other method is a single point on those. RPBE has no dispersion term, so can put a state that dispersion binds, as it does a large adsorbed molecule, far too high. This sort missed our check against the temperatures at which chlorosilanes and TiCl₄ begin to etch fluoride powders, which tests only an order. Over 17 cases, the energy of an atom's whole removal from one flat face in r²SCAN+rVV10 put 28 of 38 like pairs (74%) in the measured order, where the mark was 75% and chance gives 50%. Those cases rest on seven slabs, and no other ligand or sort of surface was tested. With two or more ligands on the atom, one search alone can miss a far lower form. "], "members": [{"member": "1", "note": "[surface] + Hhfac → [Y with 1 hfac] + HF. With 1 hfac, 1 of the surface's own F has gone to a new site, and that state's energy includes this, on which the methods can differ much. hfac is hexafluoroacetylacetonate. By a learned potential, the surface with 1 hfac on its Y atom and 1 F fewer is metastable by about 0.6 eV.", "r²SCAN+rVV10": -0.01, "HSE06-D3(BJ)": -0.14, "rev-vdW-DF2": 0.17, "RPBE": 1.05, "ωB97M-V": -0.04}, {"member": "2", "note": "[Y with 1 hfac] + Hhfac → [Y with 2 hfac] + HF. With 1 hfac, 1 of the surface's own F has gone to a new site, and that state's energy includes this, on which the methods can differ much. With 2 hfac, a ligand is mainly bonded to a neighbouring Y atom. hfac is hexafluoroacetylacetonate. By a learned potential, the surface with 2 hfac on its Y atom and 2 F fewer is metastable by about 1.0 eV.", "r²SCAN+rVV10": -0.15, "HSE06-D3(BJ)": 0.03, "rev-vdW-DF2": 0.1, "RPBE": 1.32, "ωB97M-V": -0.19}, {"member": "3", "note": "[Y with 2 hfac] + Hhfac → [Y with 3 hfac] + HF. With 2 hfac, a ligand is mainly bonded to a neighbouring Y atom. hfac is hexafluoroacetylacetonate. By a learned potential, the surface with 3 hfac on its Y atom and 3 F fewer is metastable by about 1.6 eV.", "r²SCAN+rVV10": 0.73, "HSE06-D3(BJ)": 1.07, "rev-vdW-DF2": 1.06, "RPBE": 2.81, "ωB97M-V": 0.75}], "agreement": {"margin": 0.03, "all methods but RPBE": {"on_each_member's_sign": {"agree": 1, "disagree": 2}, "on_each_pair's_order": {"agree": 2, "disagree": 1}}, "all methods": {"on_each_member's_sign": {"agree": 1, "disagree": 2}, "on_each_pair's_order": {"agree": 2, "disagree": 1}}, "HSE06-D3(BJ) against r²SCAN+rVV10": {"on_each_member's_sign": {"agree": 1, "disagree": 0, "too_close_to_tell": 2}, "on_each_pair's_order": {"agree": 2, "disagree": 1}, "mean_difference": 0.13, "mean_absolute_difference_as_percent_of_the_mean_size": 73.0, "mean_absolute_difference_in_changes_between_members_as_percent_of_their_mean_size": 53.4}, "rev-vdW-DF2 against r²SCAN+rVV10": {"on_each_member's_sign": {"agree": 1, "disagree": 1, "too_close_to_tell": 1}, "on_each_pair's_order": {"agree": 3, "disagree": 0}, "mean_difference": 0.253, "mean_absolute_difference_as_percent_of_the_mean_size": 85.4, "mean_absolute_difference_in_changes_between_members_as_percent_of_their_mean_size": 17.0}, "ωB97M-V against r²SCAN+rVV10": {"on_each_member's_sign": {"agree": 2, "disagree": 0, "too_close_to_tell": 1}, "on_each_pair's_order": {"agree": 3, "disagree": 0}, "mean_difference": -0.0167, "mean_absolute_difference_as_percent_of_the_mean_size": 10.1, "mean_absolute_difference_in_changes_between_members_as_percent_of_their_mean_size": 6.8}, "RPBE against r²SCAN+rVV10": {"on_each_member's_sign": {"agree": 1, "disagree": 1, "too_close_to_tell": 1}, "on_each_pair's_order": {"agree": 2, "disagree": 1}, "mean_difference": 1.54, "mean_absolute_difference_as_percent_of_the_mean_size": 518.0, "mean_absolute_difference_in_changes_between_members_as_percent_of_their_mean_size": 115.9}}}, {"quantity": "the energy for the atom to leave with its ligands, in eV", "methods_and_checks": ["A model of a step in thermal atomic layer etching. Materials and reagents are varied systematically, so this pair needn't be a known or workable etch. Each value is the energy of its equation's right side less the left, so a large positive one is a very unfavourable step. What isn't in square brackets is a gas. Each gas is the one written molecule, though some would condense or form dimers, as those of Al and Ga do strongly. Plane-wave PAW DFT, with no zero-point terms. Learned potentials proposed the structures, r²SCAN+rVV10 converged them, and any other method is a single point on those. RPBE has no dispersion term, so can put a state that dispersion binds, as it does a large adsorbed molecule, far too high. This sort missed our check against the temperatures at which chlorosilanes and TiCl₄ begin to etch fluoride powders, which tests only an order. Over 17 cases, the energy of an atom's whole removal from one flat face in r²SCAN+rVV10 put 28 of 38 like pairs (74%) in the measured order, where the mark was 75% and chance gives 50%. Those cases rest on seven slabs, and no other ligand or sort of surface was tested. With two or more ligands on the atom, one search alone can miss a far lower form. "], "members": [{"member": "1", "note": "[Y with 1 hfac] → [vacancy] + YF₂(hfac). With 1 hfac, 1 of the surface's own F has gone to a new site, and that state's energy includes this, on which the methods can differ much. By a learned potential, the surface with 1 hfac on its Y atom and 1 F fewer is metastable by about 0.6 eV.", "r²SCAN+rVV10": 7.77, "HSE06-D3(BJ)": 7.62, "rev-vdW-DF2": 6.78, "RPBE": 4.2, "ωB97M-V": 8.04}, {"member": "2", "note": "[Y with 2 hfac] → [vacancy] + YF(hfac)₂. With 2 hfac, a ligand is mainly bonded to a neighbouring Y atom. By a learned potential, the surface with 2 hfac on its Y atom and 2 F fewer is metastable by about 1.0 eV.", "r²SCAN+rVV10": 7.33, "HSE06-D3(BJ)": 7.0, "rev-vdW-DF2": 6.2, "RPBE": 2.57, "ωB97M-V": 7.6}, {"member": "3", "note": "[Y with 3 hfac] → [vacancy] + Y(hfac)₃. By a learned potential, the surface with 3 hfac on its Y atom and 3 F fewer is metastable by about 1.6 eV.", "r²SCAN+rVV10": 6.16, "HSE06-D3(BJ)": 5.48, "rev-vdW-DF2": 4.79, "RPBE": -0.36, "ωB97M-V": 6.32}], "agreement": {"margin": 0.03, "all methods but RPBE": {"on_each_member's_sign": {"agree": 3, "disagree": 0}, "on_each_pair's_order": {"agree": 3, "disagree": 0}}, "all methods": {"on_each_member's_sign": {"agree": 2, "disagree": 1}, "on_each_pair's_order": {"agree": 3, "disagree": 0}}, "HSE06-D3(BJ) against r²SCAN+rVV10": {"on_each_member's_sign": {"agree": 3, "disagree": 0}, "on_each_pair's_order": {"agree": 3, "disagree": 0}, "mean_difference": -0.387, "mean_absolute_difference_as_percent_of_the_mean_size": 5.5, "mean_absolute_difference_in_changes_between_members_as_percent_of_their_mean_size": 32.9}, "rev-vdW-DF2 against r²SCAN+rVV10": {"on_each_member's_sign": {"agree": 3, "disagree": 0}, "on_each_pair's_order": {"agree": 3, "disagree": 0}, "mean_difference": -1.16, "mean_absolute_difference_as_percent_of_the_mean_size": 16.4, "mean_absolute_difference_in_changes_between_members_as_percent_of_their_mean_size": 23.6}, "ωB97M-V against r²SCAN+rVV10": {"on_each_member's_sign": {"agree": 3, "disagree": 0}, "on_each_pair's_order": {"agree": 3, "disagree": 0}, "mean_difference": 0.233, "mean_absolute_difference_as_percent_of_the_mean_size": 3.3, "mean_absolute_difference_in_changes_between_members_as_percent_of_their_mean_size": 6.8}, "RPBE against r²SCAN+rVV10": {"on_each_member's_sign": {"agree": 2, "disagree": 1}, "on_each_pair's_order": {"agree": 3, "disagree": 0}, "mean_difference": -4.95, "mean_absolute_difference_as_percent_of_the_mean_size": 69.8, "mean_absolute_difference_in_changes_between_members_as_percent_of_their_mean_size": 183.2}}}, {"quantity": "the energy of the whole removal from this site, in eV", "methods_and_checks": ["A model of a step in thermal atomic layer etching. Materials and reagents are varied systematically, so this pair needn't be a known or workable etch. Each value is the energy of its equation's right side less the left, so a large positive one is a very unfavourable step. What isn't in square brackets is a gas. Each gas is the one written molecule, though some would condense or form dimers, as those of Al and Ga do strongly. Plane-wave PAW DFT, with no zero-point terms. Learned potentials proposed the structures, r²SCAN+rVV10 converged them, and any other method is a single point on those. RPBE has no dispersion term, so can put a state that dispersion binds, as it does a large adsorbed molecule, far too high. This sort missed our check against the temperatures at which chlorosilanes and TiCl₄ begin to etch fluoride powders, which tests only an order. Over 17 cases, the energy of an atom's whole removal from one flat face in r²SCAN+rVV10 put 28 of 38 like pairs (74%) in the measured order, where the mark was 75% and chance gives 50%. Those cases rest on seven slabs, and no other ligand or sort of surface was tested. With two or more ligands on the atom, one search alone can miss a far lower form. "], "members": [{"member": "1", "note": "[surface] + Hhfac → [vacancy] + YF₂(hfac) + HF.", "r²SCAN+rVV10": 7.76, "HSE06-D3(BJ)": 7.48, "rev-vdW-DF2": 6.94, "RPBE": 5.24, "ωB97M-V": 8.0}, {"member": "2", "note": "[surface] + 2 Hhfac → [vacancy] + YF(hfac)₂ + 2 HF.", "r²SCAN+rVV10": 7.17, "HSE06-D3(BJ)": 6.89, "rev-vdW-DF2": 6.46, "RPBE": 4.94, "ωB97M-V": 7.37}, {"member": "3", "note": "[surface] + 3 Hhfac → [vacancy] + Y(hfac)₃ + 3 HF.", "r²SCAN+rVV10": 6.73, "HSE06-D3(BJ)": 6.44, "rev-vdW-DF2": 6.11, "RPBE": 4.82, "ωB97M-V": 6.84}], "agreement": {"margin": 0.03, "all methods but RPBE": {"on_each_member's_sign": {"agree": 3, "disagree": 0}, "on_each_pair's_order": {"agree": 3, "disagree": 0}}, "all methods": {"on_each_member's_sign": {"agree": 3, "disagree": 0}, "on_each_pair's_order": {"agree": 3, "disagree": 0}}, "HSE06-D3(BJ) against r²SCAN+rVV10": {"on_each_member's_sign": {"agree": 3, "disagree": 0}, "on_each_pair's_order": {"agree": 3, "disagree": 0}, "mean_difference": -0.283, "mean_absolute_difference_as_percent_of_the_mean_size": 3.9, "mean_absolute_difference_in_changes_between_members_as_percent_of_their_mean_size": 1.0}, "rev-vdW-DF2 against r²SCAN+rVV10": {"on_each_member's_sign": {"agree": 3, "disagree": 0}, "on_each_pair's_order": {"agree": 3, "disagree": 0}, "mean_difference": -0.717, "mean_absolute_difference_as_percent_of_the_mean_size": 9.9, "mean_absolute_difference_in_changes_between_members_as_percent_of_their_mean_size": 19.4}, "ωB97M-V against r²SCAN+rVV10": {"on_each_member's_sign": {"agree": 3, "disagree": 0}, "on_each_pair's_order": {"agree": 3, "disagree": 0}, "mean_difference": 0.183, "mean_absolute_difference_as_percent_of_the_mean_size": 2.5, "mean_absolute_difference_in_changes_between_members_as_percent_of_their_mean_size": 12.6}, "RPBE against r²SCAN+rVV10": {"on_each_member's_sign": {"agree": 3, "disagree": 0}, "on_each_pair's_order": {"agree": 3, "disagree": 0}, "mean_difference": -2.22, "mean_absolute_difference_as_percent_of_the_mean_size": 30.7, "mean_absolute_difference_in_changes_between_members_as_percent_of_their_mean_size": 59.2}}}]}